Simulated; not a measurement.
{"material": "A free film of wurtzite (P6₃mc) ZnO with (0001) faces, 3 layers of cations thick, in a 2×2 cell, at its crystal's own lattice, with 1 × (O²⁻ added on the polarisation's positive face and O²⁻ taken off on its negative one) in the cell", "series": ["A free film of wurtzite (P6₃mc) ZnO with (0001) faces, in a 2×2 cell, at its crystal's own lattice, with 1 × (O²⁻ added on the polarisation's positive face and O²⁻ taken off on its negative one) in the cell. What changes is the thickness.", "A free film of wurtzite (P6₃mc) ZnO with (0001) faces, 3 layers of cations thick, in a 2×2 cell, at its crystal's own lattice. What changes is what cancels the polarisation's bound charge."], "method": "Plane-wave PAW DFT in VASP 6.6.1, with static nuclei and a 600 eV cutoff, on a neutral periodic film of Zn12O12 with 14 Å of vacuum and a dipole correction. It was cut from the crystal's r²SCAN+rVV10 structure (indexed on a cell of 3.231, 3.231 and 5.200 Å at 90.0°, 90.0° and 120.0°), with a face of 6.461 × 6.461 Å at 60.0°. Energies are on a 3×3 k-mesh. Levels are on a 3×3 one with Γ, which can miss a band's edge, and so are HSE06's energies, as differences from r²SCAN+rVV10's. One-shot HSE06 is HSE06's energy and levels on r²SCAN+rVV10's orbitals, without self-consistency. There is no vibrational energy, substrate or electrode. The learned potential PET-MAD, with an electrostatic term of ours, relaxed 738 arrangements of a face on 1 cut of the crystal, with the inside held, and then 24 whole films. With its steps, r²SCAN+rVV10 relaxed 2 structures, and this is the lowest that keeps the phase. The others ended +0.13 eV from it. No larger cell was searched, and no other phase unless the film fell into it. Its cations were cut only as they can be in the face's smallest cell. Every atom was free, with no symmetry. The other functionals' values are single points on that structure and on its crystal's. By our own marks, a film keeps its phase if at most a twentieth of its middle layers' bonds break, as few are new, and as vectors they lie within 0.28 Å of the crystal's on average. A bond that moves by over 1.2 Å counts as broken.", "known_errors": ["We have no measured energy for this sort of ending.", "The crystals' ionisation energies in HSE06, one-shot or self-consistent, against 9 from photoemission on oxides and GaN: 7% off on average (our mark is 10%), and 3 are too large in size; the changes between them are 71% off (mark 50%), and 24 of 27 go the right way. This missed our marks.", "A search with twice the effort, from another seed, found a lower form, by over 0.02 J/m², in 3 of 34 films with an ending or moved ions that keep their phase. The largest gain was 0.09 J/m², or 8% of their mean surface energy.", "The records give the forms so found, but a film with no such start may have missed as much.", "In PBEsol, Quantum ESPRESSO's energies for each area differ from VASP's by 1.1% on average, in 82 of our bare films.", "On average over the 27 of our bare ZnO films that had both, one-shot HSE06 differs from self-consistent HSE06 by 0.4% in the energy for each area, +0.32 eV (+5.0%) in the ionisation energy and +0.09 eV (+3.4%) in the gap."], "doubts": ["Some of these results are doubtful; see the notes after them."], "thickness_at_the_crystal's_density_nm": 0.78, "r²SCAN+rVV10_phase": "Of the 32 bonds that its middle has as cut, it has broken 0, and it has made 0 new. As vectors they lie 0.24 Å from the crystal's. The coordination there is 4.0. So it keeps its phase.", "energies": {"about": "The film's energy over that of its crystal, for the area of its two faces, so it's their mean.", "surface_energy_J_per_m2": {"r²SCAN+rVV10": 1.762, "r²SCAN": 1.58, "PBEsol": 1.441, "LDA": 1.631, "one-shot HSE06": 1.481, "HSE06": 1.471, "spread_as_percent_of_the_main_value": 18}, "the_compound's_usual_phase": "wurtzite (P6₃mc)", "the_film's_energy_over_that_phase's_crystal_meV_per_cation": {"r²SCAN+rVV10": 662.8, "r²SCAN": 594.1, "PBEsol": 541.8, "LDA": 613.4, "one-shot HSE06": 556.9, "HSE06": 553.4}, "energy_of_the_change_from_the_bare_film_eV": {"for": "each pair of charges", "r²SCAN+rVV10": 2.598, "r²SCAN": 2.478, "PBEsol": 2.356, "LDA": 3.085, "one-shot HSE06": 2.558, "HSE06": 2.511, "methods_agree_on_the_sign": "yes"}}, "r²SCAN+rVV10_stress": {"about": "The film's stress beyond its crystal's, as the mean of its two faces. It's positive where a face would shrink, and x is along the cell's first axis.", "surface_stress_N_per_m": {"xx": 0.12, "yy": 0.08, "xy": -0.03}}, "r²SCAN+rVV10_polarisation": {"the_crystal's_bound_charge_by_formal_charges": "1.92 e on each face of the cell (85 μC/cm²), positive on the top", "opposite_charge_of_the_moved_ions_e": 2, "cations'_mean_shift_against_the_anions_along_x_y_and_the_normal_A": {"in_the_crystal": [0.0, 0.0, 0.624], "in_the_film's_middle": [0.01, -0.006, 0.627]}, "about_that_shift": "The film's is only rough, and can be about 0.1 Å off. It's taken from the anions that are bonded to its middle cations, so it weighs them unevenly and takes in the next layers too."}, "levels_eV": {"the_top's_vacuum_over_the_bottom's": {"r²SCAN+rVV10": -0.16, "r²SCAN": -0.15, "PBEsol": -0.2, "LDA": -0.21, "HSE06": -0.1}, "about_the_edges": "Against the vacuum beside each face. The film's own edges are its last filled and first empty levels, wherever in the film they lie. The crystal's edges are those of the bulk, placed by the mean potential at the middle layers' cations, so they leave out surface states and confinement.", "the_film's_own_edges": {"r²SCAN+rVV10": {"top": {"ionisation_energy": 6.0, "electron_affinity": 5.42}, "bottom": {"ionisation_energy": 6.16, "electron_affinity": 5.58}, "gap": 0.58}, "one-shot HSE06": {"top": {"ionisation_energy": 6.95, "electron_affinity": 5.24}, "bottom": {"ionisation_energy": 7.1, "electron_affinity": 5.39}, "gap": 1.71}, "HSE06": {"top": {"ionisation_energy": 6.69, "electron_affinity": 5.1}, "bottom": {"ionisation_energy": 6.79, "electron_affinity": 5.2}, "gap": 1.59}}, "the_crystal's_edges": {"r²SCAN+rVV10": {"top": {"ionisation_energy": 6.68, "electron_affinity": 5.49}, "bottom": {"ionisation_energy": 6.83, "electron_affinity": 5.65}, "gap": 1.18}, "one-shot HSE06": {"top": {"ionisation_energy": 7.74, "electron_affinity": 5.16}, "bottom": {"ionisation_energy": 7.89, "electron_affinity": 5.31}, "gap": 2.58}, "HSE06": {"top": {"ionisation_energy": 7.54, "electron_affinity": 5.01}, "bottom": {"ionisation_energy": 7.64, "electron_affinity": 5.12}, "gap": 2.52}}, "a_triplet's_energy_over_this_state_in_r²SCAN+rVV10": "about 2.0. "}, "r²SCAN+rVV10_structure": {"about": "Coordinations are Hoppe's effective ones, with their weighted bond lengths. An anion's charge is Bader's, with its hydrogens'. A face's anions are those down to 1.2 Å under its outer layer of cations.", "space_group_within_0.05_A": "Cm", "its_cut_leaves_two_like_faces": false, "the_crystal": {"coordination": 4.0, "bond_A": 1.969, "bader_charge_e": 1.27, "anions": ["8 O on 4 cations at 1.97 Å, -1.27 e"]}, "layers_of_cations_from_the_top": {"coordination": [3.7, 4.0, 3.2], "bond_A": [1.988, 1.977, 1.9], "bader_charge_e": [1.24, 1.26, 1.21]}, "spacings_between_them_A": [2.6, 2.594], "their_changes_from_the_crystal's_percent": [0.0, -0.2], "each_face's_anions_and_any_foreign_ones_inside": {"top": ["1 O on 3 cations at 1.98 Å, -1.18 e", "4 O on 4 cations at 1.99 Å, -1.25 e"], "bottom": ["3 O on 3 cations at 1.88 Å, -1.20 e"]}, "cell_A": [[6.461, 0.0, 0.0], [3.231, 5.596, 0.0], [0.0, 0.0, 21.1]], "fractional_positions": {"O": "0.9924 0.0029 0.6679; 0.3276 0.3352 0.6001; 0.3341 0.8320 0.5758; 0.8280 0.3381 0.5740; 0.8281 0.8321 0.5739; 0.6425 0.1777 0.4593; 0.1678 0.6557 0.4591; 0.1676 0.1743 0.4591; 0.6525 0.6728 0.4516; 0.8478 0.8344 0.3403; 0.8474 0.3158 0.3402; 0.3474 0.3249 0.3321", "Zn": "0.1444 0.1519 0.6187; 0.1443 0.7019 0.6186; 0.6946 0.1519 0.6176; 0.6642 0.6671 0.5869; 0.3309 0.3334 0.5030; 0.3210 0.8385 0.4835; 0.8241 0.3317 0.4812; 0.8243 0.8422 0.4811; 0.1608 0.6270 0.3673; 0.1605 0.2096 0.3672; 0.6679 0.1649 0.3618; 0.7283 0.6348 0.3607"}}, "notes_on_the_results": {"doubts": ["Its polar shift is only rough, and can be off by up to 40% of the crystal's. It's taken from its middle cations' bonded anions alone, as the film is too thin or too rearranged for their whole cages.", "The bare film leaves this phase, so the energy of the change from it includes that, and is only rough. "]}, "run_times": ["a crystal's r²SCAN+rVV10 relaxation in VASP, with steps from PET-MAD, 4 runs (2 to 4 atoms): 198 to 322 s each on 8 vCPUs (AMD EPYC).", "a search of the faces with the learned potential PET-MAD, 5 runs (6 to 24 atoms): 56 to 166 s each on 16 vCPUs (AMD EPYC, Intel Xeon).", "a film's r²SCAN+rVV10 relaxation in VASP, with steps from PET-MAD, 2 runs (24 atoms): 572 to 1,075 s each on 16 vCPUs (AMD EPYC).", "relaxations with the learned potential PET-MAD, 2 runs (6 to 24 atoms): 21 to 28 s each on 8 vCPUs (AMD EPYC).", "a film's single points in VASP, in r²SCAN+rVV10, r²SCAN, PBEsol and the LDA, with Bader's charges by critic2 (24 atoms): 754 s on 16 vCPUs (AMD EPYC).", "a film's r²SCAN+rVV10 single point in VASP, as a triplet (24 atoms): 853 s on 16 vCPUs (AMD EPYC).", "a film's one-shot HSE06 single point in VASP, after one in r²SCAN+rVV10 (24 atoms): 372 s on 16 vCPUs (Intel Xeon).", "a film's HSE06 single point in VASP, after one in r²SCAN+rVV10 (24 atoms): 3,162 s on 32 vCPUs (AMD EPYC).", "a crystal's single points in VASP, in r²SCAN+rVV10, r²SCAN, PBEsol and the LDA, with Bader's charges by critic2 (16 atoms): 358 s on 16 vCPUs (Intel Xeon).", "a crystal's one-shot HSE06 single point in VASP, after one in r²SCAN+rVV10 (16 atoms): 521 s on 16 vCPUs (AMD EPYC).", "a crystal's HSE06 single point in VASP, after one in r²SCAN+rVV10, 3 runs (4 to 16 atoms): 1,230 to 3,818 s each on 32 vCPUs (AMD EPYC, Intel Xeon).", "a crystal's single points in VASP, in r²SCAN+rVV10, r²SCAN, PBEsol and the LDA, with Bader's charges by critic2, 2 runs (4 atoms): 164 to 258 s each on 8 vCPUs (AMD EPYC).", "a crystal's one-shot HSE06 single point in VASP, after one in r²SCAN+rVV10, 2 runs (4 atoms): 316 to 370 s each on 8 vCPUs (AMD EPYC).", "a film's r²SCAN+rVV10 relaxation in VASP, with steps from PET-MAD, 4 runs (6 atoms): 143 to 1,044 s each on 8 vCPUs (AMD EPYC, Intel Xeon).", "a film's single points in VASP, in r²SCAN+rVV10, r²SCAN, PBEsol and the LDA, with Bader's charges by critic2 (6 atoms): 260 s on 8 vCPUs (AMD EPYC).", "a film's one-shot HSE06 single point in VASP, after one in r²SCAN+rVV10 (6 atoms): 171 s on 8 vCPUs (Intel Xeon).", "a film's HSE06 single point in VASP, after one in r²SCAN+rVV10 (6 atoms): 807 s on 16 vCPUs (AMD EPYC).", "a crystal's r²SCAN+rVV10 relaxation in VASP, with steps from PET-MAD (8 atoms): 727 s on 16 vCPUs (AMD EPYC)."]}